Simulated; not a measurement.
{"formula": "Sc4SbAsSe2", "space_group": "P2/m", "property": "electric field gradients and quadrupole couplings", "method": {"name": "r²SCAN", "program": "dft", "known_error": "In our tests on 74 crystals, 83 quadrupole couplings of various elements lay typically 10% from the measured ones, and within 25% four times in five, though small ones can be far off."}, "notes": ["The gradients are for atoms at rest. Vzz is the tensor's principal value of largest size. A coupling is the size of eQVzz/h, for the isotope's tabulated quadrupole moment Q (Stone, IAEA, INDC(NDS)-0833, 2021). A site's number counts its element's sites in the structure's order.", "Spin–orbit coupling is left out, which can move the gradients at and beside Sb. In our tests it moved some heavy elements' by next to nothing, and Bi's in Bi₂Se₃ by over half."], "caution": "Some of these results are doubtful; see the notes after them.", "structure": {"cell": {"a": 6.826, "b": 3.935, "c": 6.857, "beta": 109.33}, "sites": [["Sc", "2m", 0.2433, 0, 0.7349], ["Sc", "2n", 0.2529, 0.5, 0.2656], ["Sb", "1a", 0, 0, 0], ["As", "1f", 0, 0.5, 0.5], ["Se", "1e", 0.5, 0.5, 0], ["Se", "1g", 0.5, 0, 0.5]], "relaxed_in": "r²SCAN", "starting_structure": "a calculated one from the Alexandria database"}, "values": {"sites": {"Sc1": {"Vzz_1e21_V_per_m2": -0.48, "asymmetry": 0.58, "isotope": "45Sc", "quadrupole_coupling_size_MHz": 2.56, "highest_NQR_line_MHz": 0.529}, "Sc2": {"Vzz_1e21_V_per_m2": 0.48, "asymmetry": 0.06, "isotope": "45Sc", "quadrupole_coupling_size_MHz": 2.53, "highest_NQR_line_MHz": 0.543}, "Sb": {"Vzz_1e21_V_per_m2": 1.12, "asymmetry": 0.87, "isotope": "121Sb", "quadrupole_coupling_size_MHz": 14.7, "highest_NQR_line_MHz": 3.97}, "As": {"Vzz_1e21_V_per_m2": 0.6, "asymmetry": 0.29, "Vzz_axis": "at 51° to its shortest bond (to Sc)", "isotope": "75As", "quadrupole_coupling_size_MHz": 4.51, "highest_NQR_line_MHz": 2.29}, "Se1": {"Vzz_1e21_V_per_m2": 2.14, "asymmetry": 0.73}, "Se2": {"Vzz_1e21_V_per_m2": -1.33, "asymmetry": 0.99}}}, "ground_state": {"method": "r²SCAN", "program": "dft", "energy_above_hull_meV_per_atom": 40, "magnetic_order": "none"}, "notes_on_the_results": {"notes": ["By Löwdin's projections, As's p orbital along the axis of Vzz holds 1.41 electrons, and the two across it 1.39 each on average. These counts move charge from anions to cations, so they compare only between sites with like neighbours, and to about 0.03 electron. In our tests an imbalance of under 0.2 electron followed the gradient poorly.", "At Sc1, Sc2, Sb, Se1 and Se2, a coarser mesh of k-points may change the gradient by up to a quarter, or by 0.04 × 10²¹ V/m² where it is small.", "Where the asymmetry is near 1, Vzz's sign and axis say little."]}, "run_times": {"this_property": ["r²SCAN single point with electric field gradients, 2 runs (8 atoms): 22 s (1,024 k-points) and 36 s (2,304 k-points) on 16 vCPUs (AMD EPYC).", "r²SCAN single point (8 atoms, 490 k-points): 11 s on 16 vCPUs (Intel Xeon).", "Together these used 18 vCPU-minutes."]}}